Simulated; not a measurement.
{"formula": "La2Rh4AuSb3", "space_group": "P-4m2", "property": "orbital make-up of the electronic states", "method": {"name": "r²SCAN, with Löwdin's projections of the states", "program": "our DFT code", "known_error": "In our tests on 61 crystals, our DFT code and VASP agreed within 0.05 eV on a centre and 1 point on a share nine times in ten, but another choice of orbitals often changes a share by 10 to 60% of itself, and typically moves a centre by 0.1 eV, or by 0.3 for an early metal's d and 0.7 for a metal's p."}, "notes": ["Our DFT code projects the states on free atoms' orbitals, made orthogonal by Löwdin's method, and our own script averages over energy, so counts and shares are approximate.", "A shell's centre is the mean energy of the middle 80% of its filled states, over all its element's atoms, and its marks are the means around their 10% and 90% points. Its count includes its share of the bonds, so a formally empty shell has one too.", "Energies are from the Fermi level, and states are counted down to −12 eV, or −17 for La 5d, Sb 5s and Sb 5p. A shell may have gaps between its marks, so its centre is a mean and needn't be a level. Weight in a distant band can pull a mark far out, and the centre too.", "Densities of states are of both spins, and are converged to about 5%, except beside narrow peaks and in dips. Those at the Fermi level are averaged over about 0.1 eV, so beside a steep edge they take in its tail.", "The rest of the states lies in shells that aren't named, such as most elements' outer s, or in no orbital, as between the atoms. Most metals' empty p shells aren't projected on, so their neighbours' counts and shares take in part of that weight.", "The d shell of La is wide enough to take in part of the neighbours' states, so its weight in the filled states and at the Fermi level can be too high.", "The f shell of La is empty in the free atom, so its count is mixed in from other states, and its weight in the filled states and at the Fermi level depends much on the projection.", "These states are calculated without spin–orbit coupling, which would split Au 5d and Sb 5p."], "values": {"filled_shells": {"La 5d": {"electrons_per_atom": 2.1, "centre_eV": -2.54, "lower_mark_eV": null, "upper_mark_eV": -0.4}, "La 4f": {"electrons_per_atom": 0.2, "centre_eV": -1.8, "lower_mark_eV": -4.8, "upper_mark_eV": -0.3}, "Rh 4d": {"electrons_per_atom": 8.5, "centre_eV": -2.53, "lower_mark_eV": -4.7, "upper_mark_eV": -1.0}, "Au 5d": {"electrons_per_atom": 9.6, "centre_eV": -4.69, "lower_mark_eV": -5.6, "upper_mark_eV": -2.0}, "Sb 5s": {"electrons_per_atom": 1.5, "centre_eV": -10.26, "lower_mark_eV": -10.8, "upper_mark_eV": -6.1}, "Sb 5p": {"electrons_per_atom": 3.3, "centre_eV": -3.82, "lower_mark_eV": -5.6, "upper_mark_eV": -0.9}}, "states_at_the_fermi_level_per_eV_per_atom": 0.47, "mean_states_per_eV_per_atom_in_ranges_from_the_fermi_level": {"−1.5 to 0 eV": 0.7, "−0.3 to 0 eV": 0.54, "0 to 0.3 eV": 0.66, "0 to 1.5 eV": 0.52}, "shares_at_the_fermi_level_percent": {"Rh 4d": 50, "Sb 5p": 19, "La 5d": 18, "La 4f": 3, "Au 5d": 2, "Sb 5s": 1, "the rest": 7}, "states_at_the_fermi_level_per_eV_per_atom_of_its_element": {"La 5d": 0.42, "La 4f": 0.063, "Rh 4d": 0.59, "Au 5d": 0.099, "Sb 5s": 0.01, "Sb 5p": 0.3}}, "structure": {"cell": {"a": 4.418, "c": 10.926}, "sites": [["La", "2g", 0, 0.5, 0.2614], ["Rh", "1a", 0, 0, 0], ["Rh", "1b", 0.5, 0.5, 0], ["Rh", "2g", 0, 0.5, 0.6371], ["Au", "1c", 0.5, 0.5, 0.5], ["Sb", "1d", 0, 0, 0.5], ["Sb", "2g", 0, 0.5, 0.8687]], "relaxed_in": "r²SCAN", "starting_structure": "a calculated one from the Alexandria database"}, "ground_state": {"method": "r²SCAN", "program": "our DFT code", "energy_above_hull_meV_per_atom": 12, "magnetic_order": "none"}, "notes_on_the_results": {"notes": ["Part of La 5d lies far down, among the s bands, which pull its lower mark down to −7.2 eV, so that isn't given as a value.", "Within 1.5 eV of the Fermi level the density of states, per eV and atom and averaged over about 0.1 eV, is highest (1.18) at the lower end of that range. Within 1.5 eV of the Fermi level it is lowest (0.37) at +1.25 eV."]}, "run_times": {"this_property": ["Our DFT code, r²SCAN single point with density of states (10 atoms, 256 k-points, 1,350-point k-mesh for the density of states): 39 s on 16 vCPUs (AMD EPYC)."]}}